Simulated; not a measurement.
{"formula": "Tl2MnF5·H2O", "space_group": "Cmcm", "property": "magnetic ordering temperature, exchange couplings and magnons", "method": {"name": "r²SCAN+U+rVV10 (U = 1.7 eV on Mn) fit to collinear orders' energies, with a classical Monte Carlo", "program": "The DFT code and UppASD 6.0.2", "known_error": "On oxides and fluorides with a U it was mostly too low, and came within a quarter of the measured ordering temperature for 7 of 9 in our first test but only 1 of 11 in a second, where it gave 0.1 to 2 times the measured one, and it was far too high for a ferromagnetic iodide."}, "notes": ["These values belong to the calculated collinear order, which may well not be the real one, and another order would have others.", "The couplings are from the energies of collinear orders, with the relaxed crystal held. 14 runs were made, in cells of up to 44 atoms. The k-meshes have 16 to 32 points.", "The model leaves out anisotropy, which can hold a collinear order against a small gain.", "The Curie–Weiss temperature is much rougher than an ordering temperature, and can have the wrong sign where couplings compete.", "A coupling's neighbours are the number of such pairs that an atom of its first site has, on average.", "With the same couplings, quantum spins S would have mean-field and Curie–Weiss temperatures (S + 1)/S times as large as these classical ones.", "With a U the couplings and magnons may still be too strong. Classical spins order too low, which can hide that in the temperature.", "The values leave out spin–orbit coupling.", "The remaining notes are on the crystal's structure and ground state.", "In our tests on five chlorides and bromides, the gap in r²SCAN with a U was up to 1.5 eV too narrow. We have tested no fluoride, whose gap may be several eV too narrow.", "r²SCAN+U+rVV10 can choose the wrong magnetic order, or give one to a crystal that really has none."], "caution": "Some of these results are doubtful; see the notes after them.", "values": {"neel_temperature_K": null, "mean_field_temperature_K": 157, "curie_weiss_temperature_K": -159, "model_keeps_the_order": false, "magnon_bandwidth_meV": null, "mean_spins_with_what_they_induce_μB": {"Mn": 4.0}, "chief_couplings": [{"pair": "Mn–Mn", "distance_Å": 4.2, "neighbours": 2, "spins": "opposed", "J_meV": -20.4}, {"pair": "Mn–Mn", "distance_Å": 6.06, "neighbours": 4, "spins": "parallel", "J_meV": -0.03}, {"pair": "Mn–Mn", "distance_Å": 7.37, "neighbours": 8, "spins": "opposed", "J_meV": 0.0}, {"pair": "Mn–Mn", "distance_Å": 7.72, "neighbours": 2, "spins": "parallel", "J_meV": 0.0}, {"pair": "Mn–Mn", "distance_Å": 8.39, "neighbours": 2, "spins": "parallel", "J_meV": -0.15}]}, "measured": ["Measured: Curie-Weiss temperature -470 K (magnetic susceptibility)."], "structure": {"cell": {"a": 9.336, "b": 7.719, "c": 8.394}, "sites": [["Tl", "8g", 0.2112, 0.293, 0.25], ["Mn", "4a", 0, 0, 0], ["O", "4c", 0, 0.5426, 0.25], ["H", "8f", 0, 0.3816, 0.6565], ["F", "4c", 0, -0.0048, 0.25], ["F", "8e", 0.1988, 0, 0], ["F", "8f", 0, 0.243, 0.005]], "relaxed_in": "r²SCAN+U+rVV10 (U = 1.7 eV on Mn)", "starting_structure": "a calculated one from the Materials Project"}, "ground_state": {"method": "r²SCAN+U+rVV10", "program": "dft", "energy_above_hull_meV_per_atom": 0, "magnetic_order": "antiferromagnetic"}, "notes_on_the_results": {"notes": ["They are fitted to E = −Σ J e·e over pairs of unit vectors, so a positive J favours parallel spins. There are 5 couplings, out to 8.4 Å, which take in those of longer bonds. The fit misses the energies by 0.00 meV per spin, where those energies span 41 meV per spin.", "All of one atom's couplings add up to: Mn +40.3 meV. In such a sum each counts as positive where it favours this order. In the model, parallel spins lie 41 meV per spin above this order, with the structure held.", "Cooled in UppASD, the model ends in another collinear order, 0.16 meV per spin below this order. That gain is 0.8% of the cooled state's energy. In that state the Mn–Mn pairs at 6.06 Å that are parallel in this order have a mean cosine of −1.00, and the Mn–Mn pairs at 7.37 Å that are opposed in this order have a mean cosine of +1.00.", "In a classical Monte Carlo (UppASD) the cooled state orders at 15 K, against 157 K in mean field. Since that state isn't the collinear order that was calculated, only the mean-field figure, which is nearly the same for both, is given as a value. Its couplings of over a twentieth of the strongest join the spins only into chains. The Monte Carlo's figure then rests on what little holds the order together, and on the shape of the sample that was simulated, so it isn't given as a value. Whether and where the real crystal orders would also depend on quantum fluctuations and on the anisotropy, which is left out."]}, "run_times": {"this_property": ["r²SCAN+U+rVV10 single point, 13 runs (spin-polarised): from 11 s (22 atoms, 32 k-points) to 24 s (44 atoms, 16 k-points) on 16 vCPUs (AMD EPYC), summing to 3.5 min.", "r²SCAN+U+rVV10 single point (22 atoms, 32 k-points, spin-polarised): 28 s on 4 vCPUs (AMD EPYC).", "UppASD, classical Heisenberg Monte Carlo temperature scan with the model's ground state (2 spins and 18 couplings per cell, supercells of some thousands of spins): 25 s on 16 vCPUs (AMD EPYC).", "Together these used 64 vCPU-minutes."]}}